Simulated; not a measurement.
{"formula": "YZn11", "space_group": "I4_1/amd", "property": "plasma frequency and Fermi velocity", "method": {"name": "r²SCAN", "program": "The DFT code and BoltzTraP2 26.3.1", "known_error": "In our tests on 28 metals, its plasma frequencies missed the measured ones by 13% in the median and were mostly too high, most of all in the magnets Fe and FeSn, at 1.7 and 2.6 times the measured."}, "notes": ["BoltzTraP2 interpolated the bands from 430 irreducible k-points. The sums over the Fermi surface are at 300 K, without spin–orbit coupling. The plasma frequency is Drude's, unscreened. All electrons are taken to have one mean free path λ, which isn't calculated. Correlations that make electrons heavier are left out."], "structure": {"origin_choice": 2, "cell": {"a": 10.43, "c": 6.707}, "sites": [["Y", "4a", 0, 0.75, 0.125], ["Zn", "4b", 0, 0.25, 0.375], ["Zn", "8d", 0, 0, 0.5], ["Zn", "32i", 0.1216, 0.045, 0.1768]], "relaxed_in": "r²SCAN", "starting_structure": "a calculated one from the Open Quantum Materials Database"}, "values": {"plasma_frequency_eV": 3.94, "rms_fermi_velocity_1e5_m_per_s": 6.45, "resistivity_times_mean_free_path_1e-16_ohm_m2": 22.1, "lowest_plasma_frequency_eV": 3.64, "highest_plasma_frequency_eV": 4.49, "resistivity_times_mean_free_path_along_best_axis_1e-16_ohm_m2": 18.0, "resistivity_times_mean_free_path_along_worst_axis_1e-16_ohm_m2": 25.0}, "ground_state": {"method": "r²SCAN", "program": "dft", "energy_above_hull_meV_per_atom": 0, "magnetic_order": "none"}, "notes_on_the_results": {"notes": ["The plasma frequency is 3.64 eV in the ab plane and 4.49 along c, with a root mean square of 3.94. On their own k-mesh, these sums have 0.22 states per eV and atom at the Fermi level.", "The resistivity times λ is 25.0 × 10⁻¹⁶ Ω m² in the ab plane and 18.0 along c, with a harmonic mean of 22.1."]}, "run_times": {"this_property": ["r²SCAN single point with band energies, 7 runs (24 atoms, 160 k-points): from 24 s (bands at 36 k-points) to 1.8 min (bands at 320 k-points) on 16 vCPUs, summing to 7.5 min.", "BoltzTraP2, band interpolation and Boltzmann transport, 4 runs (24 atoms, 6 bands): from 4 s (36 irreducible k-points) to 6 s (430 irreducible k-points) on 4 vCPUs (AMD EPYC), summing to 20 s.", "Together these used 2.0 vCPU-hours."]}}